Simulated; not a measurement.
{"formula": "SmZn2Al2", "space_group": "I4/mmm", "property": "relaxed structure and formation energy", "method": {"name": "r²SCAN", "program": "our DFT code", "known_error": "On compounds of trivalent lanthanides with 4f in the core in our tests, it missed measured volumes by 1.5% and five formation enthalpies by 0.1 eV per atom on average. Its competing phases and elements may have used one too. Put on one zero, their energies agreed within 0.13 meV per atom in nine of ten, but about one magnetic run in fifty ended in another state."}, "notes": ["A learned potential took the relaxation's first steps, and DFT finished it. No distortion of lower symmetry was looked for, except any that an order of spins or orbitals brings, so the crystal may be unstable against one.", "The hull is built from a list of measured and predicted phases of these elements, in the same method. Most of those were relaxed by a learned potential and then loosely by DFT, which in a few left the potential's cell as it was.", "The states at the Fermi level are averaged over about 0.1 eV.", "Our list of phases has no other structure of this formula, so none was compared.", "Sm is calculated as trivalent, with its 4f electrons held in the core, so their moment and levels are left out. Its PAW file is pslibrary's, regenerated with an added f projector that was set by agreement with VASP.", "Holding 4f in the core leaves false steps in formation energy from one lanthanide to the next. The energy above the hull mostly cancels these steps. A frozen 4f shell overstates the lanthanides' contraction. In our r²SCAN tests against measured cells, insulators' volumes were typically 2% too large with Pr or Nd and 1 to 2% too small with Dy to Tm, against 0.5% too large with Y, La or Lu."], "values": {"formation_energy_eV_per_atom": -0.5, "energy_above_hull_meV_per_atom": 0, "band_gap_eV": 0.0, "states_at_fermi_level_per_eV_per_atom": 0.26, "unenhanced_sommerfeld_coefficient_mJ_per_K2_per_mol_of_atoms": 0.62, "density_g_per_cm3": 5.99, "volume_Å3_per_atom": 18.58, "magnetic_order_without_4f_moments": "none", "dimensions_of_bonding": 3, "is_polar": false, "nearest_neighbours_Å": {"Zn–Zn": 2.4, "Zn–Al": 2.56, "Sm–Zn": 3.16}, "neighbours": {"Sm": "8 Zn at 3.16 Å and 8 Al at 3.41 Å", "Zn": "1 Zn at 2.40 Å, 4 Al at 2.56 Å and 4 Sm at 3.16 Å", "Al": "4 Zn at 2.56 Å, 4 Al at 2.92 Å and 4 Sm at 3.41 Å [distorted cuboctahedron]"}, "lowest_mixture_of_other_formulas": [{"formula": "Sm2Zn3Al5", "space_group": "Ibam", "share_of_atoms": 0.75, "formation_energy_eV_per_atom": -0.464, "structure_is_from": "Alexandria"}, {"formula": "Sm2Zn7Al", "space_group": "P-4m2", "share_of_atoms": 0.25, "formation_energy_eV_per_atom": -0.406, "structure_is_from": "Alexandria"}], "energy_above_that_mixture_meV_per_atom": -51}, "structure": {"cell": {"a": 4.134, "c": 10.87}, "sites": [["Sm", "2a", 0, 0, 0], ["Zn", "4e", 0, 0, 0.3897], ["Al", "4d", 0, 0.5, 0.25]], "relaxed_in": "r²SCAN", "before_relaxation": {"source": "a calculated one from the Materials Project", "space_group": "I4/mmm", "cell": {"a": 4.141, "c": 10.847}, "sites": [["Sm", "2a", 0, 0, 0], ["Zn", "4e", 0, 0, 0.3895], ["Al", "4d", 0, 0.5, 0.25]]}}, "notes_on_the_results": {"notes": ["The formation energy is relative to rhombohedral Sm, hcp Zn and fcc Al.", "The relaxed crystal is itself among the listed phases, one from the Materials Project, and the Materials Project or the COD lists a sample in its space group.", "No lower state came from starting with parallel spins."]}, "run_times": {"relaxation_and_ground_state": ["The learned potential PET-OMat, first guess at the structure, which DFT may not use (5 atoms): 8 s on 4 vCPUs (AMD EPYC).", "Our DFT code, r²SCAN single point, 5 runs (5 atoms): from 4 s (128 k-points, spin-polarised) to 9 s (400 k-points, spin-polarised, light settings) on 4 vCPUs (AMD EPYC), summing to 37 s.", "Our DFT code, r²SCAN relaxation (5 atoms, 400 k-points, 5 steps): 10 s on 4 vCPUs (AMD EPYC).", "Our DFT code, r²SCAN single point with band energies (5 atoms, 512 k-points, bands at 210 k-points): 11 s on 4 vCPUs (AMD EPYC).", "Together these used 4.4 vCPU-minutes."]}}